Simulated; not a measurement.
{"material": "amorphous SiO₂/largely crystalline HfO₂ with an oxide layer of 75% Nb and 25% Th", "family": "dipole layers between amorphous silica and largely crystalline hafnia", "design": {"dopant": "Nb", "codopant": "Th", "share": 25}, "added_cations_1e14_per_cm2": {"Nb": 5.44, "Th": 1.81}, "method": "Learned potentials made this structure. NEP89 quenched the two films, and PET-MAD relaxed them, and then, with every mass set to 25 u, melted the middle of the stack at 5000 K, held it at 3200 K for 4.5 ps, cooled it to 1400 K in 9 ps and then to 100 K, and relaxed it. r²SCAN at 500 eV (PAW, Γ point, dipole correction) then relaxed it for up to 12 steps, towards 0.12 eV/Å. Atoms tagged 0 stayed where the potentials put them, and those tagged 2 moved as one body. The undoped stacks' and crystalline oxides' values were calculated beforehand in the DFT code, with the same PAW files. A threshold shift is the vacuum step of a blank, which is the same stack with a layer of HfO₂, less this stack's.", "check_against_measurements": "This method missed its check: for six elements, differences between mean shifts were 0.32 V off, where 0.25 was allowed and predicting no change gives 0.44. That supports a large change's direction, and not its size. The other quantities are unchecked. No measured shift was compared for Nb. No measured shift was compared for Th.", "limits": "There is no silicon channel, gate metal or fixed charge, and the layer was put at the interface by hand. The potentials have no explicit long-range electrostatics. PET-MAD's energies favour large dipoles more than r²SCAN's do, so it probably exaggerates differences between layers. The slab's free faces can set its gap. The melt's height is fixed by an assumed volume for each oxide, which the added thickness mostly repeats.", "note": "This is one small glass. Its step scatters from glass to glass by 0.6 to 1.2 V, depending on the layer, so only the mean of many is a prediction. A state's shares are as the DFT code divides it among the atoms, and another division would give other shares.", "zero_of_the_shifts": "The blank only adds HfO₂ to HfO₂, which should shift nothing, yet its vacuum step lies 0.26 ± 0.05 V from that of the stack with no layer, for an unknown cause. So the zero of these shifts is unsure by about that much, and those from the blank were mostly more negative than the measured ones. This layer's mean shift is negative from the blank and positive from the stack with no layer, so the calculation doesn't show which way it moves a threshold.", "threshold_shift_of_all_cells_V": {"mean": -0.131, "standard_error": 0.058, "cells": 126, "mean_from_the_stack_with_no_layer": 0.15}, "r2SCAN": {"vacuum_step_hafnia_less_silica_eV": -1.057, "slab_gap_eV": 3.388, "highest_filled_state_shares": {"O": 0.95, "Si": 0.0, "Hf": 0.05, "Nb": 0.0, "Th": 0.0}, "lowest_empty_state_shares": {"O": 0.31, "Si": 0.0, "Hf": 0.02, "Nb": 0.66, "Th": 0.01}, "threshold_shift_V": -0.603, "largest_force_left_eV_per_angstrom": 0.094, "dopants": {"Nb": {"effective_coordination_number": 4.23, "oxygen_bond_angstrom": 1.888, "share_of_its_oxygens_on_Si": 0.17, "share_of_its_oxygens_on_Hf": 0.39}, "Th": {"effective_coordination_number": 5.55, "oxygen_bond_angstrom": 2.322, "share_of_its_oxygens_on_Si": 0.25, "share_of_its_oxygens_on_Hf": 0.33}}, "Si_O_Si_bridges": 45, "oxygens_on_one_Si": 6, "O_O_bonds": 0}, "structure_from_the_learned_potentials": {"cell_angstrom": [10.5, 10.5, 30.0], "elements": "O O O O O O Si O O O O Si O Si O O O O O O Si Si O O O Si O O Si Si O O Si O O O Si Si O O O Si O Si O Si O O O O O Si Si Si O O Si Si O Si O Si O Si O O O Si O O O Si O Hf Hf O O Hf O Hf Hf O O Hf O O Hf O O O O O Hf Hf Hf O O O O O O Hf O Hf O O O Hf O Hf O Hf Hf Hf O O Hf O O O O O O Hf O O O O O O O O Hf O O O Hf Hf O O Hf Hf O O O O O Nb Nb O O Nb O O O O O Th O Nb O Th O Nb O Nb O O O O O", "tags": "011100101001001010101011100101000010110010110100011001110010010011011101122211221122222221111111222122221222111221111121211112221121122121222111111111111111111111111111111", "positions_angstrom": [[5.513, 0.102, 5.67], [9.704, 0.583, 9.934], [10.38, 6.36, 12.244], [6.048, 6.909, 10.546], [1.048, 9.253, 6.433], [4.401, 6.578, 8.558], [4.3, 2.965, 9.666], [0.268, 1.223, 5.628], [5.818, 1.25, 12.473], [9.171, 1.807, 7.615], [7.974, 6.078, 5.5], [2.711, 1.062, 11.242], [6.774, 4.021, 6.479], [9.333, 6.546, 8.242], [7.928, 10.165, 11.701], [2.059, 8.61, 8.747], [10.026, 8.767, 11.229], [5.366, 3.629, 8.56], [9.348, 6.64, 9.844], [2.837, 3.448, 9.12], [5.102, 7.672, 9.499], [8.251, 4.642, 6.279], [4.795, 3.423, 11.18], [8.019, 7.213, 12.13], [4.84, 3.464, 13.791], [6.03, 10.327, 8.684], [4.247, 4.987, 6.516], [6.448, 0.712, 9.977], [10.263, 1.562, 8.767], [2.485, 8.626, 10.334], [8.074, 7.434, 7.687], [4.642, 2.486, 6.261], [9.298, 1.867, 5.994], [9.106, 3.44, 5.557], [10.095, 0.739, 12.546], [2.879, 0.58, 6.169], [7.054, 1.007, 11.424], [1.434, 6.019, 11.988], [4.71, 0.629, 8.143], [7.489, 8.835, 5.574], [3.386, 1.479, 12.685], [4.408, 0.924, 6.553], [2.044, 7.335, 11.22], [8.956, 1.704, 13.204], [7.22, 0.104, 7.63], [4.676, 2.494, 12.543], [5.75, 8.758, 8.446], [9.016, 5.047, 7.668], [2.831, 7.26, 6.612], [1.542, 2.155, 11.08], [2.13, 10.058, 11.058], [1.318, 0.357, 6.549], [1.547, 7.996, 7.339], [1.501, 3.433, 10.077], [5.91, 5.928, 13.09], [1.496, 4.797, 10.919], [7.268, 7.373, 6.254], [4.265, 6.544, 6.936], [5.784, 8.531, 12.635], [5.257, 3.793, 6.948], [1.049, 0.831, 8.086], [6.41, 7.156, 12.122], [5.643, 7.14, 6.294], [7.098, 10.354, 6.018], [3.865, 1.423, 10.161], [4.094, 8.596, 10.348], [0.276, 7.023, 7.622], [9.541, 10.291, 11.339], [4.414, 5.84, 15.719], [0.172, 3.08, 9.232], [8.124, 0.929, 5.356], [9.404, 7.254, 11.344], [2.767, 9.37, 17.167], [0.455, 1.903, 24.213], [0.456, 7.158, 24.211], [5.708, 3.056, 24.634], [5.479, 8.52, 17.206], [5.765, 3.427, 19.373], [9.209, 8.307, 24.636], [9.206, 9.743, 23.107], [0.557, 0.983, 20.46], [9.212, 10.034, 20.983], [2.2, 8.305, 24.637], [7.455, 7.159, 24.216], [7.455, 0.654, 22.626], [3.955, 0.653, 22.624], [2.206, 4.492, 23.114], [5.706, 8.307, 24.644], [9.206, 5.865, 24.585], [2.411, 2.037, 20.201], [4.029, 9.93, 19.12], [2.239, 10.05, 20.964], [5.87, 8.758, 19.204], [2.159, 8.711, 19.296], [7.504, 0.897, 20.536], [5.768, 10.011, 20.96], [7.459, 3.38, 22.82], [3.956, 5.905, 22.629], [0.459, 5.896, 22.632], [5.713, 2.106, 20.902], [0.457, 3.37, 22.822], [3.955, 7.156, 24.216], [5.703, 0.616, 24.581], [2.204, 9.74, 23.106], [1.862, 4.306, 16.644], [0.456, 8.62, 22.813], [2.208, 5.863, 24.586], [5.707, 4.496, 23.11], [4.732, 0.726, 15.841], [4.053, 0.889, 20.565], [5.623, 7.234, 20.503], [5.705, 9.744, 23.112], [9.209, 4.494, 23.113], [7.436, 6.16, 20.529], [9.034, 3.843, 17.081], [9.191, 7.281, 20.77], [1.963, 3.548, 18.652], [7.584, 7.458, 18.863], [2.204, 3.052, 24.642], [0.474, 7.538, 19.0], [3.956, 3.378, 22.825], [9.244, 2.024, 20.796], [2.134, 4.76, 20.822], [3.841, 6.001, 20.371], [6.662, 3.317, 15.622], [9.204, 0.613, 24.58], [3.956, 8.627, 22.827], [0.455, 0.646, 22.628], [5.706, 4.767, 20.943], [9.154, 4.745, 20.948], [7.454, 5.906, 22.632], [4.736, 1.738, 18.617], [9.297, 8.784, 19.351], [9.206, 3.055, 24.639], [5.704, 5.865, 24.584], [9.292, 8.513, 17.214], [7.456, 1.91, 24.209], [0.486, 6.136, 20.516], [7.455, 8.627, 22.825], [2.204, 0.611, 24.578], [3.955, 1.906, 24.21], [9.178, 3.464, 19.319], [7.467, 2.329, 19.014], [2.252, 7.301, 20.793], [10.428, 9.749, 14.87], [0.308, 2.347, 18.898], [7.98, 0.926, 14.286], [9.022, 9.827, 15.843], [5.693, 4.99, 14.73], [3.61, 7.25, 18.658], [8.728, 1.075, 16.746], [1.465, 5.564, 15.374], [0.49, 10.049, 19.067], [7.166, 5.856, 15.528], [2.424, 1.893, 17.341], [7.419, 4.874, 18.918], [10.168, 5.842, 15.474], [8.603, 6.257, 17.044], [2.021, 5.599, 13.449], [3.709, 0.647, 17.354], [4.115, 8.535, 14.877], [5.828, 9.927, 14.286], [2.023, 7.079, 16.186], [3.853, 7.805, 16.51], [7.562, 8.881, 15.095], [8.37, 2.66, 15.818], [8.071, 2.213, 11.878], [0.297, 4.874, 18.904], [9.428, 2.924, 14.183], [7.507, 9.98, 19.057], [3.948, 4.402, 18.967]]}, "structure_after_r2SCAN": {"cell_angstrom": [10.5, 10.5, 30.0], "elements": "O O O O O O Si O O O O Si O Si O O O O O O Si Si O O O Si O O Si Si O O Si O O O Si Si O O O Si O Si O Si O O O O O Si Si Si O O Si Si O Si O Si O Si O O O Si O O O Si O Hf Hf O O Hf O Hf Hf O O Hf O O Hf O O O O O Hf Hf Hf O O O O O O Hf O Hf O O O Hf O Hf O Hf Hf Hf O O Hf O O O O O O Hf O O O O O O O O Hf O O O Hf Hf O O Hf Hf O O O O O Nb Nb O O Nb O O O O O Th O Nb O Th O Nb O Nb O O O O O", "tags": "011100101001001010101011100101000010110010110100011001110010010011011101122211221122222221111111222122221222111221111121211112221121122121222111111111111111111111111111111", "positions_angstrom": [[5.513, 0.102, 5.67], [9.681, 0.537, 9.874], [10.497, 6.37, 12.245], [6.134, 6.925, 10.473], [1.048, 9.253, 6.433], [4.401, 6.578, 8.558], [4.306, 2.963, 9.677], [0.268, 1.223, 5.628], [5.876, 1.197, 12.517], [9.171, 1.807, 7.615], [7.974, 6.078, 5.5], [2.733, 1.077, 11.255], [6.774, 4.021, 6.479], [9.333, 6.546, 8.242], [7.966, 10.165, 11.723], [2.059, 8.61, 8.747], [10.044, 8.758, 11.24], [5.366, 3.629, 8.56], [9.401, 6.628, 9.838], [2.837, 3.448, 9.12], [5.122, 7.672, 9.488], [8.251, 4.642, 6.279], [4.852, 3.365, 11.189], [8.108, 7.075, 12.118], [4.934, 3.442, 13.8], [6.03, 10.327, 8.684], [4.247, 4.987, 6.516], [6.449, 0.677, 9.989], [10.263, 1.562, 8.767], [2.529, 8.666, 10.308], [8.074, 7.434, 7.687], [4.642, 2.486, 6.261], [9.298, 1.867, 5.994], [9.106, 3.44, 5.557], [10.16, 0.806, 12.416], [2.879, 0.58, 6.169], [7.064, 0.986, 11.421], [1.537, 6.048, 11.906], [4.71, 0.629, 8.143], [7.489, 8.835, 5.574], [3.411, 1.499, 12.681], [4.408, 0.924, 6.553], [2.076, 7.355, 11.121], [9.053, 1.806, 13.071], [7.22, 0.104, 7.63], [4.74, 2.444, 12.573], [5.75, 8.758, 8.446], [9.016, 5.047, 7.668], [2.831, 7.26, 6.612], [1.563, 2.169, 11.088], [2.154, 10.074, 11.05], [1.318, 0.357, 6.549], [1.547, 7.996, 7.339], [1.508, 3.426, 10.073], [5.926, 5.8, 12.883], [1.514, 4.807, 10.874], [7.268, 7.373, 6.254], [4.265, 6.544, 6.936], [5.984, 8.462, 12.648], [5.257, 3.793, 6.948], [1.049, 0.831, 8.086], [6.5, 7.085, 12.053], [5.643, 7.14, 6.294], [7.098, 10.354, 6.018], [3.86, 1.421, 10.144], [4.138, 8.608, 10.354], [0.276, 7.023, 7.622], [9.564, 10.284, 11.298], [4.536, 6.014, 15.518], [0.166, 3.069, 9.251], [8.124, 0.929, 5.356], [9.485, 7.218, 11.342], [3.17, 9.68, 16.909], [0.958, 2.279, 23.846], [0.959, 7.534, 23.844], [6.211, 3.432, 24.267], [5.951, 8.84, 16.715], [6.266, 3.802, 18.965], [9.712, 8.684, 24.268], [9.709, 10.119, 22.74], [1.019, 1.36, 20.114], [9.699, 10.427, 20.617], [2.703, 8.681, 24.27], [7.958, 7.535, 23.849], [7.958, 1.03, 22.259], [4.458, 1.03, 22.257], [2.709, 4.868, 22.747], [6.209, 8.683, 24.276], [9.709, 6.241, 24.217], [2.897, 2.388, 19.882], [4.533, 10.305, 18.752], [2.752, 10.421, 20.614], [6.319, 9.091, 18.818], [2.636, 9.102, 19.006], [7.989, 1.266, 20.142], [6.254, 10.372, 20.577], [7.962, 3.756, 22.452], [4.458, 6.281, 22.262], [0.962, 6.272, 22.264], [6.23, 2.481, 20.507], [0.96, 3.747, 22.455], [4.458, 7.532, 23.848], [6.206, 0.992, 24.214], [2.707, 10.117, 22.739], [2.196, 4.512, 16.37], [0.958, 8.996, 22.446], [2.711, 6.239, 24.218], [6.21, 4.872, 22.743], [5.157, 0.935, 15.469], [4.574, 1.267, 20.2], [6.143, 7.616, 20.171], [6.208, 10.12, 22.744], [9.712, 4.87, 22.746], [7.928, 6.515, 20.152], [9.437, 4.264, 16.724], [9.661, 7.646, 20.418], [2.454, 3.875, 18.382], [8.053, 7.825, 18.47], [2.706, 3.429, 24.275], [0.992, 7.924, 18.729], [4.459, 3.755, 22.458], [9.701, 2.417, 20.416], [2.66, 5.11, 20.494], [4.372, 6.346, 20.051], [6.901, 3.526, 15.603], [9.707, 0.989, 24.212], [4.459, 9.003, 22.459], [0.958, 1.022, 22.26], [6.198, 5.127, 20.577], [9.641, 5.124, 20.576], [7.957, 6.282, 22.264], [5.223, 2.103, 18.233], [9.786, 9.134, 19.028], [9.709, 3.431, 24.272], [6.207, 6.241, 24.217], [9.912, 8.901, 16.943], [7.959, 2.286, 23.842], [0.988, 6.494, 20.168], [7.958, 9.003, 22.458], [2.707, 0.987, 24.211], [4.458, 2.282, 23.843], [9.667, 3.866, 18.938], [7.967, 2.679, 18.575], [2.787, 7.641, 20.441], [11.043, 10.128, 14.658], [0.786, 2.704, 18.557], [8.249, 0.947, 14.233], [9.606, 10.183, 15.571], [5.795, 5.025, 14.609], [4.241, 7.666, 18.364], [9.346, 1.406, 16.506], [1.85, 5.843, 15.205], [0.983, 10.42, 18.749], [7.254, 6.067, 15.178], [2.89, 2.194, 17.028], [7.859, 5.233, 18.56], [10.563, 6.176, 15.203], [8.807, 6.879, 16.424], [2.305, 5.715, 13.291], [4.173, 0.968, 17.008], [4.33, 8.732, 14.644], [6.31, 9.792, 14.347], [2.326, 7.348, 16.149], [4.132, 8.049, 16.292], [8.312, 8.803, 14.979], [8.682, 2.966, 15.716], [8.07, 2.224, 11.798], [0.843, 5.21, 18.607], [9.499, 3.106, 13.941], [7.97, 10.326, 18.677], [4.444, 4.783, 18.605]]}, "run_times": ["melt and quench of 2 cells with the learned potential PET-MAD, 64 runs (171 atoms): 2,318 to 5,538 s each on 4 vCPUs (AMD EPYC, Intel Xeon).", "r²SCAN relaxation, 128 runs (171 atoms): 137 to 704 s each on 16 vCPUs (AMD EPYC, Intel Xeon).", "HSE06 single point, 4 runs (171 atoms): 494 to 1,164 s each on 16 vCPUs (AMD EPYC, Intel Xeon)."]}